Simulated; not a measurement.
{"series": "Adatoms on Cu(100) under 3% of biaxial compression", "what_changes": "the adatom", "about": "These values are gathered from the members' own records, and the series may have further members that aren't given here. A pair of members is compared in the methods that have both. The methods disagree on it if two put it in opposite orders, each by more than any stated margin, and it's otherwise too close to tell if one is within that margin. Signs are counted likewise. A percentage is null where the mean size is within the margin. Agreement between methods doesn't show that they're right.", "quantities": [{"quantity": "barrier for hopping, in the easiest direction, in eV", "methods_and_checks": ["Plane-wave PAW in the DFT code. Sites and paths were searched on a learned potential that was corrected to each member's first method, and were converged in every semilocal one, while any hybrid's values are single points. A barrier for hopping is the highest saddle on the lowest route that was found from the adatom's lowest site to a copy of it, less that site's energy. On flat faces, mostly of metals, r²SCAN+rVV10's barriers have a median error of 26% against 87 measurements, which misses our mark of 20%. No strained, capped, alloyed or partly covered metal was among them."], "members": [{"member": "Al", "r²SCAN+rVV10": 0.527, "PBEsol": 0.512, "RPBE": 0.464}, {"member": "Ti", "r²SCAN+rVV10": 0.343, "PBEsol": 0.498, "RPBE": 0.405}, {"member": "Mn", "r²SCAN+rVV10": 0.386, "PBEsol": 0.455, "RPBE": 0.377}, {"member": "Co", "r²SCAN+rVV10": 0.559, "PBEsol": 0.683, "RPBE": 0.511}, {"member": "Ni", "r²SCAN+rVV10": 0.579, "PBEsol": 0.76, "RPBE": 0.669}, {"member": "Cu", "r²SCAN+rVV10": 0.54, "PBEsol": 0.548, "RPBE": 0.444}, {"member": "Mo", "r²SCAN+rVV10": 0.374, "PBEsol": 0.504, "RPBE": 0.393}, {"member": "Ru", "r²SCAN+rVV10": 0.661, "PBEsol": 0.833, "RPBE": 0.703}, {"member": "Ag", "r²SCAN+rVV10": 0.378, "PBEsol": 0.396, "RPBE": 0.294}, {"member": "Ta", "note": "Its own record lists a doubt.", "r²SCAN+rVV10": 0.675, "PBEsol": 0.775, "RPBE": 0.69}, {"member": "W", "note": "Its own record lists a doubt, and the adatom is only metastable on the surface. A rearranged structure has an adsorption energy of -4.84 eV in r²SCAN+rVV10.", "r²SCAN+rVV10": 0.603, "PBEsol": 0.756, "RPBE": 0.609}, {"member": "Ir", "r²SCAN+rVV10": 1.009, "PBEsol": 1.069, "RPBE": 1.004}, {"member": "Pt", "r²SCAN+rVV10": 0.906, "PBEsol": 0.91, "RPBE": 0.82}, {"member": "Au", "r²SCAN+rVV10": 0.542, "PBEsol": 0.553, "RPBE": 0.42}], "agreement": {"margin": 0.02, "all methods": {"on_each_member's_sign": {"agree": 14, "disagree": 0}, "on_each_pair's_order": {"agree": 72, "disagree": 4, "too_close_to_tell": 15}}, "PBEsol against r²SCAN+rVV10": {"on_each_member's_sign": {"agree": 14, "disagree": 0}, "on_each_pair's_order": {"agree": 73, "disagree": 2, "too_close_to_tell": 16}, "mean_difference": 0.0836, "mean_absolute_difference_as_percent_of_the_mean_size": 14.8, "mean_absolute_difference_in_changes_between_members_as_percent_of_their_mean_size": 38.2}, "RPBE against r²SCAN+rVV10": {"on_each_member's_sign": {"agree": 14, "disagree": 0}, "on_each_pair's_order": {"agree": 76, "disagree": 3, "too_close_to_tell": 12}, "mean_difference": -0.0199, "mean_absolute_difference_as_percent_of_the_mean_size": 9.2, "mean_absolute_difference_in_changes_between_members_as_percent_of_their_mean_size": 35.3}}}, {"quantity": "adsorption energy, in eV", "methods_and_checks": ["Plane-wave PAW in the DFT code. Sites and paths were searched on a learned potential that was corrected to each member's first method, and were converged in every semilocal one, while any hybrid's values are single points. An adsorption energy is from the clean slab and the free atom, and is negative where the atom binds. Against 26 measured adsorption energies of metal atoms, nearly all on metals, r²SCAN+rVV10's median error is 26% (0.53 eV; always guessing the measured median gives 15%), and it binds too strongly in 21. That misses our mark of 10%."], "members": [{"member": "Al", "r²SCAN+rVV10": -3.669, "PBEsol": -3.731, "RPBE": -2.969}, {"member": "Ti", "r²SCAN+rVV10": -3.458, "PBEsol": -4.117, "RPBE": -3.101}, {"member": "Mn", "r²SCAN+rVV10": -2.813, "PBEsol": -3.036, "RPBE": -2.179}, {"member": "Co", "r²SCAN+rVV10": -3.411, "PBEsol": -3.676, "RPBE": -2.624}, {"member": "Ni", "r²SCAN+rVV10": -3.387, "PBEsol": -4.052, "RPBE": -2.954}, {"member": "Cu", "r²SCAN+rVV10": -3.392, "PBEsol": -3.337, "RPBE": -2.495}, {"member": "Mo", "r²SCAN+rVV10": -2.673, "PBEsol": -3.129, "RPBE": -2.187}, {"member": "Ru", "r²SCAN+rVV10": -3.815, "PBEsol": -4.455, "RPBE": -3.165}, {"member": "Ag", "r²SCAN+rVV10": -2.842, "PBEsol": -2.762, "RPBE": -1.918}, {"member": "Ta", "note": "Its own record lists a doubt.", "r²SCAN+rVV10": -4.55, "PBEsol": -5.209, "RPBE": -3.84}, {"member": "W", "note": "Its own record lists a doubt, and the adatom is only metastable on the surface. A rearranged structure has an adsorption energy of -4.84 eV in r²SCAN+rVV10.", "r²SCAN+rVV10": -3.508, "PBEsol": -4.101, "RPBE": -2.994}, {"member": "Ir", "r²SCAN+rVV10": -4.952, "PBEsol": -5.66, "RPBE": -4.282}, {"member": "Pt", "r²SCAN+rVV10": -5.348, "PBEsol": -5.525, "RPBE": -4.367}, {"member": "Au", "r²SCAN+rVV10": -3.772, "PBEsol": -3.637, "RPBE": -2.697}], "agreement": {"margin": 0.02, "all methods": {"on_each_member's_sign": {"agree": 14, "disagree": 0}, "on_each_pair's_order": {"agree": 75, "disagree": 14, "too_close_to_tell": 2}}, "PBEsol against r²SCAN+rVV10": {"on_each_member's_sign": {"agree": 14, "disagree": 0}, "on_each_pair's_order": {"agree": 75, "disagree": 13, "too_close_to_tell": 3}, "mean_difference": -0.345, "mean_absolute_difference_as_percent_of_the_mean_size": 10.4, "mean_absolute_difference_in_changes_between_members_as_percent_of_their_mean_size": 42.0}, "RPBE against r²SCAN+rVV10": {"on_each_member's_sign": {"agree": 14, "disagree": 0}, "on_each_pair's_order": {"agree": 77, "disagree": 10, "too_close_to_tell": 4}, "mean_difference": 0.701, "mean_absolute_difference_as_percent_of_the_mean_size": 19.0, "mean_absolute_difference_in_changes_between_members_as_percent_of_their_mean_size": 28.9}}}, {"quantity": "barrier for exchange with a surface atom, in eV", "methods_and_checks": ["Plane-wave PAW in the DFT code. Sites and paths were searched on a learned potential that was corrected to each member's first method, and were converged in every semilocal one, while any hybrid's values are single points. In an exchange the adatom takes a surface atom's place, and that atom becomes the adatom. On flat faces, mostly of metals, r²SCAN+rVV10's barriers have a median error of 26% against 87 measurements, which misses our mark of 20%. No strained, capped, alloyed or partly covered metal was among them."], "members": [{"member": "Co", "r²SCAN+rVV10": 1.168, "PBEsol": 1.14, "RPBE": 0.923}, {"member": "Au", "r²SCAN+rVV10": 1.099, "PBEsol": 1.123, "RPBE": 0.948}], "agreement": {"margin": 0.02, "all methods": {"on_each_member's_sign": {"agree": 2, "disagree": 0}, "on_each_pair's_order": {"agree": 0, "disagree": 1}}, "PBEsol against r²SCAN+rVV10": {"on_each_member's_sign": {"agree": 2, "disagree": 0}, "on_each_pair's_order": {"agree": 0, "disagree": 0, "too_close_to_tell": 1}, "mean_difference": -0.002, "mean_absolute_difference_as_percent_of_the_mean_size": 2.3, "mean_absolute_difference_in_changes_between_members_as_percent_of_their_mean_size": 75.4}, "RPBE against r²SCAN+rVV10": {"on_each_member's_sign": {"agree": 2, "disagree": 0}, "on_each_pair's_order": {"agree": 0, "disagree": 1}, "mean_difference": -0.198, "mean_absolute_difference_as_percent_of_the_mean_size": 17.5, "mean_absolute_difference_in_changes_between_members_as_percent_of_their_mean_size": 136.2}}}]}